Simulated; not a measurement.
{"title": "Diffusion of Ni through Ta, by vacancies", "series": ["Guests in Ta, on the host's site", "Ni in elemental metals, on the host's site"], "method": "Plane-wave PAW DFT in our DFT code, in a neutral periodic cell of the ideal crystal, of fixed size, at 0 K, with no zero-point energy or spin–orbit coupling. The learned potential PET-OMat-S 1.0 proposed starting structures, and gives none of the values. r²SCAN relaxed them with quicker settings: a 2×2×2 k-mesh, a smearing of 0.2 eV, coarser grids, larger cores for a host's late metals, and plane waves that fade out around 390 eV. r²SCAN's energies are single points at those structures, on a 5×5×5 mesh (interpolated from a coarser one) with that cutoff at 510 eV and a search for lower electronic and magnetic states, and are extrapolated from a smearing of 0.1 eV to none. PBEsol, RPBE and optB86b-vdW gave single points on the coarse mesh, with spin only where r²SCAN has moments and with those structures stretched to each one's own lattice, and take r²SCAN's correction for the mesh. Tantalum has 13 valence electrons.", "search": "The potential found 4 forms and tried 22 paths between them. r²SCAN then made 4 relaxations, screened the saddles that could matter by single points, and made 2 climbing-image elastic bands, from bent starts. No saddle's vibrations were calculated. The search allows one vacancy, within 5.2 Å of the guest, and at most one host atom on a wrong site, so it leaves out clusters of vacancies. This is diffusion through the perfect lattice, while in a real film grain boundaries are often much faster.", "definitions": "The migration barrier is the highest saddle of the lowest path found on which the guest can travel without end, over the defect's lowest form. The pair has to travel as a whole, so the vacancy must also get round the guest, or leave it and come back. A binding energy is positive where the two attract. The activation energies are the highest saddle over the lone guest on its site, with and without the cost of making the vacancy, and hold at low temperature while few guests are paired. But where a vacancy costs less than the binding energy, most guests on these sites are paired in equilibrium, so the one with equilibrium vacancies counts from the pair, and equals the migration barrier. Clusters aren't allowed for. A guest that prefers another sort of site has to pay that difference too. A removed host atom joins the host. A relaxation volume is by how much the defect would swell a free crystal, and directions are on the conventional cell's three axes.", "known_errors": "Against measurements, the main method's activation energies were 7% off on average (0.23 eV, and at worst 32% too low, for Pt in Pt) for self-diffusion in 9 metals, and 6% off on average (0.22 eV, and at worst 17% too high, for Al in Zr) for 14 solutes in Ni, W, Ti and Zr. Differences between guests in one host were off by 0.28 eV, which is 74% of their mean size, and 10 of the 11 over 0.3 eV had the right sign. That misses our mark for the differences. The barrier wasn't checked apart from the other terms. In tests, a final mesh 1.6 times as dense moved 9 barriers by 0.01 eV on average (0.4% of their size, and 0.03 eV at most), and 21 vacancies' formation energies by 0.03 eV on average (1.4% of their size, and 0.13 eV at most). Cells of twice the size moved 14 barriers by 0.09 eV on average (3.0% of their size, and 0.39 eV at most), and 12 vacancies' formation energies by 0.07 eV on average (2.3% of their size, and 0.29 eV at most). VASP in our DFT code's place moved 7 barriers by 0.01 eV on average (0.3% of their size, and 0.02 eV at most), and 4 vacancies' formation energies by 0.01 eV on average (0.3% of their size, and 0.02 eV at most). The search can miss a lower path or form. Of 53 routes that a test searched again, twice as hard and with other potentials, 4 ended with a saddle or a resting form over 0.1 eV lower, and 2 with one that much higher, by up to 23% of the barrier. Binding energies are less sure in proportion. The denser mesh moved 7 of them by 0.03 eV on average (9% of their size, and 0.06 eV at most), and the larger cells moved 10 by 0.04 eV (10%, and 0.14 eV at most).", "host": {"name": "Ta", "structure": "body-centred cubic", "space_group": "Im-3m (229)", "r²SCAN lattice constants, Å": [3.305, 3.305, 3.305], "r²SCAN bulk modulus, GPa": 201, "supercell": "108 sites, at least 14.02 Å from their images"}, "values": {"migration barrier, eV": {"r²SCAN": 1.46, "PBEsol": 1.38, "RPBE": 1.28, "optB86b-vdW": 1.32}, "vacancy's formation energy, eV": {"r²SCAN": 3.17, "PBEsol": 3.28, "RPBE": 2.95, "optB86b-vdW": 3.19}, "activation energy with equilibrium vacancies, eV": {"r²SCAN": 4.21, "PBEsol": 4.26, "RPBE": 3.85, "optB86b-vdW": 4.12}, "binding energy of the lowest pair, eV": {"r²SCAN": 0.42, "PBEsol": 0.4, "RPBE": 0.38, "optB86b-vdW": 0.39}, "activation energy at a fixed concentration of vacancies, eV": {"r²SCAN": 1.04, "PBEsol": 0.98, "RPBE": 0.9, "optB86b-vdW": 0.93}, "r²SCAN binding energy of a pair 4.67 Å apart, partly with the quicker settings, eV": -0.05, "the path's highest hop that moves the guest": {"in which": "the guest moves 3.13 Å", "its top over the lowest pair, eV": {"r²SCAN": 1.46, "PBEsol": 1.38, "RPBE": 1.28, "optB86b-vdW": 1.32}}, "directions": "That barrier is for travel in all three dimensions.", "agreement": "r²SCAN, PBEsol, RPBE and optB86b-vdW put the migration barrier from 1.28 to 1.46 eV, a spread of 12% of r²SCAN's value."}, "rates": {"about": "Each is log₁₀ of a rate in s⁻¹, as ν exp(−E/kT) with that functional's energy. ν is 2.8 THz, the frequency in a sine-shaped well of the limiting hop's r²SCAN height, length and mass. That leaves out the entropy and the number of equivalent hops, which can add two or more decades, and an error of 0.1 eV is 0.75 decades at 400 °C.", "one pair's passages over the highest saddle": {"100 °C": {"r²SCAN": -7.3, "PBEsol": -6.2, "RPBE": -4.8, "optB86b-vdW": -5.4}, "400 °C": {"r²SCAN": 1.5, "PBEsol": 2.1, "RPBE": 2.9, "optB86b-vdW": 2.6}, "800 °C": {"r²SCAN": 5.6, "PBEsol": 6.0, "RPBE": 6.5, "optB86b-vdW": 6.3}}, "one guest atom's, with equilibrium vacancies": {"100 °C": {"r²SCAN": -44.4, "PBEsol": -45.1, "RPBE": -39.5, "optB86b-vdW": -43.2}, "400 °C": {"r²SCAN": -19.1, "PBEsol": -19.5, "RPBE": -16.4, "optB86b-vdW": -18.4}, "800 °C": {"r²SCAN": -7.3, "PBEsol": -7.6, "RPBE": -5.6, "optB86b-vdW": -6.9}}}, "the lowest form, in r²SCAN": {"form": "The guest is on a site of Ta, 0.07 Å from its centre. Empty site: Ta (3.4 Å from the guest).", "guest's nearest atoms' distances, Å": {"Ta": [2.8, 2.8, 2.8, 2.8, 2.81, 2.81, 2.81, 2.81, 3.25, 3.28, 3.28, 3.28, 3.28]}, "guest's Bader charge, e": -1.05, "guest's Bader volume, Å³": 17.0, "guest's moment, μB": 0.0, "relaxation volume, Å³": -15.4, "atoms around the guest (x y z from it, Å)": "Ta -1.57 1.64 1.64; Ta -1.57 -1.64 1.64; Ta -1.57 1.64 -1.64; Ta -1.57 -1.64 -1.64; Ta 1.76 1.55 -1.55; Ta 1.76 -1.55 1.55; Ta 1.76 1.55 1.55; Ta 1.76 -1.55 -1.55; Ta -3.25 0.00 0.00; Ta 0.08 -3.28 0.00; Ta 0.08 0.00 3.28; Ta 0.08 3.28 0.00; Ta 0.08 0.00 -3.28"}, "the highest saddle, in r²SCAN": {"on a hop in which": "the guest moves 3.13 Å", "guest's nearest atoms' distances, Å": {"Ta": [2.71, 2.71, 2.71, 2.71, 2.71, 2.71, 3.4, 3.4, 3.4, 3.4, 3.42, 3.42]}, "guest's Bader charge, e": -0.73, "guest's Bader volume, Å³": 17.4, "guest's moment, μB": 0.4, "relaxation volume, Å³": -12.8, "atoms around the guest (x y z from it, Å)": "Ta 0.75 0.75 2.49; Ta 0.75 -2.49 -0.75; Ta -0.75 2.49 0.75; Ta 2.49 -0.76 0.75; Ta -0.75 -0.75 -2.49; Ta -2.49 0.76 -0.76; Ta -2.35 0.71 2.35; Ta 2.35 2.35 0.71; Ta 2.35 -0.71 -2.35; Ta -2.35 -2.35 -0.71; Ta 0.73 -2.37 2.36; Ta -0.73 2.37 -2.37"}, "path": {"about": "Energies here are r²SCAN's with the quicker settings, over form A, which is the lowest with the final ones. These hops can be repeated without end, and each round advances the guest by 1.65 Å along [0 0 1] on average.", "forms": {"A": {"energy, eV": 0.0, "form": "The guest is on a site of Ta, 0.07 Å from its centre. Empty site: Ta (3.4 Å from the guest)."}, "B": {"energy, eV": 0.46, "form": "The guest is on a site of Ta, 0.13 Å from its centre. Empty site: Ta (3.0 Å from the guest)."}}, "hops": [{"from": "A", "to": "B", "in which": "an atom of Ta moves 2.53 Å", "top, eV": 0.92}, {"from": "B", "to": "B", "in which": "the guest moves 3.13 Å", "top, eV": 1.38}, {"from": "B", "to": "A", "in which": "an atom of Ta moves 2.53 Å", "top, eV": 0.92}]}, "run_times": ["r²SCAN relaxation of the perfect supercell, in our DFT code (108 atoms): 93 s on 16 vCPUs (AMD EPYC).", "r²SCAN single points at the full cutoff, on the fine mesh with a search for lower electronic states, and on the coarse mesh, in our DFT code, 5 runs (107 to 108 atoms): 830 to 1,719 s each on 16 vCPUs (AMD EPYC).", "single points in PBEsol, RPBE, optB86b-vdW, in our DFT code, 4 runs (107 to 108 atoms): 162 to 2,372 s each on 8 vCPUs (AMD EPYC, Intel Xeon).", "relaxations of a reference crystal or molecule in each functional, in our DFT code, 4 runs (1 atoms): 5 to 18 s each on 8 vCPUs (AMD EPYC).", "a search for forms and paths with the learned potential PET-OMat-S 1.0, which only proposes structures (107 atoms): 238 s on 8 vCPUs (AMD EPYC).", "a stretch of the search for the lowest path, which is many r²SCAN relaxations and elastic bands, in our DFT code, 2 runs (107 atoms): 1,218 to 3,910 s each on 16 vCPUs (AMD EPYC).", "a search for single sites' forms with the learned potential PET-OMat-S 1.0, which only proposes structures, 2 runs (107 to 108 atoms): 47 to 107 s each on 4 vCPUs (AMD EPYC, Intel Xeon).", "r²SCAN relaxations of one site, in our DFT code, 2 runs (107 to 108 atoms): 90 to 524 s each on 8 vCPUs (AMD EPYC)."]}